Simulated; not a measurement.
{"formula": "NiNpMoO6", "space_group": "P-31c", "property": "relaxed structure and formation energy", "method": {"name": "r²SCAN+U (U = 2.4 eV on Ni, 1 eV on Np and 2.7 eV on Mo)", "program": "dft", "known_error": "On 18 oxides and halides of Np and Pu in our tests, each left out of the fit of its elements' energies, it missed measured formation enthalpies by 0.04 eV per atom on average, but, partly against estimated enthalpies, it put some halides 0.05 to 0.27 too low."}, "notes": ["A learned potential took the relaxation's first steps, and DFT finished it. No distortion of lower symmetry was looked for, except any that an order of spins or orbitals brings, so the crystal may be unstable against one.", "The values with spin–orbit coupling rest on a further run, with no atom moved and the spins started along c. All the others leave it out.", "The hull is built from a list of measured and predicted phases of these elements, in the same method. Most of those were relaxed by a learned potential and then loosely by DFT, which in a few left the potential's cell as it was.", "The energies of the metals with a U, and of O₂, F₂ and Cl₂, each have a shift that is fitted to measured formation enthalpies.", "Through its 6 O, Ni shares edges with 3 Np, and corners with 6 Mo. Through its 6 O, Np shares edges with 3 Ni, and corners with 6 Mo. Through its 6 O, Mo shares corners with 6 Ni and 6 Np.", "The formation energy is relative to Ni's fitted energy, Np's fitted energy, Mo's fitted energy and O₂'s fitted energy.", "Our list of phases has no other structure of this formula, so none was compared.", "The moments on neptunium are the spins alone, without the orbital moment, which opposes the spin and is usually as large or larger. The real moments on neptunium, and their order, may be quite different, or they may vanish.", "Neptunium has no stable isotope, so this crystal is radioactive.", "The formation energy isn't corrected for spin–orbit coupling.", "The gap in r²SCAN+U may be too narrow, but a U on Mo or W can also open a gap in a crystal that is really a metal.", "r²SCAN+U can choose the wrong magnetic order, or give one to a crystal that really has none."], "caution": "Some of these results are doubtful; see the notes after them.", "values": {"formation_energy_eV_per_atom": -2.193, "energy_above_hull_meV_per_atom": 190, "band_gap_eV": 0.89, "gap_is_direct": false, "least_direct_gap_eV": 1.0, "density_g_per_cm3": 7.74, "volume_Å3_per_atom": 11.62, "magnetic_order": "ferrimagnetic", "kind_of_order_is_decided_in_this_method": true, "net_moment_μB_per_formula_unit": 1.0, "band_gap_with_spin_orbit_eV": 0.88, "dimensions_of_bonding": 3, "is_polar": false, "nearest_neighbours_Å": {"Mo–O": 2.03, "Ni–O": 2.06, "Np–O": 2.08}, "neighbours": {"Ni": "6 O at 2.06 Å [NiO₆ octahedron, angles 85 to 93°]", "Np": "6 O at 2.08 Å [NpO₆ octahedron, angles 85 to 94°]", "Mo": "6 O at 2.03 Å [MoO₆ octahedron]", "O": "1 Mo at 2.03 Å, 1 Ni at 2.06 Å and 1 Np at 2.08 Å"}, "shortest_distances_of_other_pairs_Å": {"Ni–Np": 2.97, "Ni–Mo": 3.75, "Np–Mo": 3.75}, "lowest_mixture_of_other_formulas": [{"formula": "NiMoO4", "space_group": "P2/c", "share_of_atoms": 0.667, "formation_energy_eV_per_atom": -1.743, "structure_is_from": "the Materials Project"}, {"formula": "NpO2", "space_group": "Fm-3m", "share_of_atoms": 0.333, "formation_energy_eV_per_atom": -3.662, "structure_is_from": "the Materials Project"}], "energy_above_that_mixture_meV_per_atom": 190}, "structure": {"cell": {"a": 5.143, "c": 9.135}, "sites": [["Ni", "2c", "1/3", "2/3", 0.25], ["Np", "2d", "2/3", "1/3", 0.25], ["Mo", "2b", 0, 0, 0], ["O", "12i", -0.0037, 0.3218, 0.627]], "relaxed_in": "r²SCAN+U (U = 2.4 eV on Ni, 1 eV on Np and 2.7 eV on Mo)", "before_relaxation": {"source": "a calculated one from the Alexandria database", "space_group": "P-31c", "cell": {"a": 5.207, "c": 9.29}, "sites": [["Ni", "2c", "1/3", "2/3", 0.25], ["Np", "2d", "2/3", "1/3", 0.25], ["Mo", "2b", 0, 0, 0], ["O", "12i", 0.0006, 0.3265, 0.6283]]}}, "notes_on_the_results": {"notes": ["Occupations of the d and f shells' natural orbitals, out of 1 for each spin, with U = 2.7 eV on Mo and 2.4 eV on Ni and 1 eV on Np: Ni, majority 0.99 × 5 and minority 0.98 × 3, 0.18 × 2; Np, majority 1.00, 0.43 × 2, 0.40, 0.15, 0.14 × 2 and minority 0.23, 0.22 × 2, 0.11 × 2, 0.10, 0.01; Mo, majority 0.92 × 2, 0.35 × 2, 0.29 and minority 0.33 × 2, 0.21, 0.15 × 2. These 5f orbitals are found without spin–orbit coupling, which would mix them, so the real states are combinations of them.", "The electrons with a U may settle in several states, and this is the lowest that a search found in this cell.", "The band gap is indirect, from M to a point near k = (0.33, 0.33, 0.42). Both edges of the gap belong to the majority spin. The least direct gap within one spin lies at a point near k = (0.42, 0.15, 0.1). Here k is in the reciprocal axes of the conventional cell."]}, "run_times": {"relaxation_and_ground_state": ["The learned potential PET-OMat, first guess at the structure, which DFT may not use (18 atoms): 8 s on 4 vCPUs (Intel Xeon).", "r²SCAN+U single point, 15 runs (18 atoms): from 19 s (32 k-points, spin-polarised, light settings) to 93 s (144 k-points, spin-polarised, light settings) on 4 vCPUs (Intel Xeon), summing to 15 min.", "r²SCAN+U single point, 16 runs (spin-polarised): from 13 s (18 atoms, 144 k-points, light settings) to 60 s (36 atoms, 72 k-points, light settings) on 16 vCPUs (Intel Xeon), summing to 8.9 min.", "r²SCAN+U search for the lowest filling of the orbitals, 2 runs (18 atoms, 18 k-points, spin-polarised, light settings): 17 s to 5.6 min each on 4 vCPUs (Intel Xeon).", "r²SCAN+U relaxation, 4 runs (18 atoms, spin-polarised): from 29 s (48 k-points, 6 steps) to 2.0 min (144 k-points, 5 steps) on 16 vCPUs, summing to 4.2 min.", "r²SCAN+U single point with band energies, 4 runs (18 atoms, spin-polarised): from 15 s to 30 s (both of those: 196 k-points, bands at 19 k-points) on 16 vCPUs (Intel Xeon), summing to 88 s.", "r²SCAN+U+SOC single point with band energies (18 atoms, 75 k-points, bands at 18 k-points): 1.8 min on 16 vCPUs (Intel Xeon).", "Together these used 5.8 vCPU-hours."]}}